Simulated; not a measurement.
{"formula": "YInSeS", "space_group": "P-6m2", "property": "Seebeck coefficient against doping and temperature", "of": {"carriers": "holes"}, "method": {"name": "Boltzmann equation at a constant relaxation time, on HSE06's bands with spin–orbit coupling, as our own script fitted them to its levels and r²SCAN's", "program": "The DFT code and BoltzTraP2 26.3.1", "known_error": "In our tests on 16 doped crystals with gaps under 1 eV in r²SCAN, it missed 66 measured coefficients by 20 μV/K in the median, and nine in ten by under 70. Our checks add no k-points between the lines that a note describes, so a value can occasionally be off by several times what they show, above all where many bands cross near an edge, as in a supercell."}, "notes": ["Each mass is that of one parabolic band with as many holes and the same conductivity or Seebeck coefficient.", "The values without an axis are for grains of all orientations side by side.", "While one sign of carrier conducts, the coefficient depends on how the relaxation time changes with energy, and not on its length. The second set of values has scattering in proportion to the density of states, which in doped crystals missed measurements by more, nearly always falling short, and sometimes had the wrong sign.", "The highest power factor is sought among the dopings of 10¹⁷ to 10²¹ per cm³ that give the coefficient the carriers' own sign, and leave the Fermi level within 0.5 eV of the gap.", "Doping only moves the Fermi level in the static crystal's bands, which is crude at 10²¹ per cm³. Phonon drag and polarons are left out, and whether the crystal can be so doped or so heated isn't calculated."], "caution": "Some of these results are doubtful; see the notes after them.", "structure": {"cell": {"a": 4.017, "c": 15.207}, "sites": [["Y", "2g", 0, 0, 0.2426], ["In", "1c", "1/3", "2/3", 0], ["In", "1f", "2/3", "1/3", 0.5], ["Se", "2h", "1/3", "2/3", 0.3517], ["S", "2i", "2/3", "1/3", 0.1453]], "relaxed_in": "r²SCAN+rVV10", "starting_structure": "a calculated one from the Open Quantum Materials Database"}, "values": {"net_doping_per_cm3": [1e+18, 1e+19, 1e+20, 1e+21], "seebeck_coefficient_microvolt_per_K": {"300 K": [339, 157, 44, null], "600 K": [431, 239, 85, null], "900 K": [484, 290, 118, null]}, "seebeck_coefficient_with_scattering_by_density_of_states_microvolt_per_K": {"300 K": [292, 115, 19, null], "600 K": [377, 187, 42, null], "900 K": [427, 233, 65, null]}, "seebeck_coefficient_by_axis_microvolt_per_K": {"a": {"300 K": [341, 159, 47, null], "600 K": [435, 243, 92, null], "900 K": [492, 299, 131, null]}, "c": {"300 K": [338, 156, 42, null], "600 K": [428, 235, 80, null], "900 K": [478, 283, 108, null]}}, "conductivity_over_relaxation_time_1e18_per_ohm_m_s": {"300 K": [0.1, 0.99, 8.1, null], "600 K": [0.094, 0.92, 7.8, null], "900 K": [0.086, 0.84, 7.3, null]}, "conductivity_over_relaxation_time_by_axis_1e18_per_ohm_m_s": {"a": {"300 K": [0.062, 0.61, 5.3, null], "600 K": [0.059, 0.58, 5.2, null], "900 K": [0.055, 0.55, 5.0, null]}, "c": {"300 K": [0.18, 1.7, 14, null], "600 K": [0.16, 1.6, 13, null], "900 K": [0.15, 1.4, 12, null]}}, "undoped_seebeck_coefficient_microvolt_per_K": {"600 K": 518, "900 K": 380}, "undoped_seebeck_coefficient_with_scattering_by_density_of_states_microvolt_per_K": {"600 K": 909, "900 K": 646}, "undoped_seebeck_coefficient_by_axis_microvolt_per_K": {"a": {"600 K": 229, "900 K": 190}, "c": {"600 K": 806, "900 K": 572}}, "undoped_conductivity_over_relaxation_time_1e18_per_ohm_m_s": {"600 K": 4.9e-05, "900 K": 0.0043}, "undoped_conductivity_over_relaxation_time_by_axis_1e18_per_ohm_m_s": {"a": {"600 K": 3.7e-05, "900 K": 0.0033}, "c": {"600 K": 7.4e-05, "900 K": 0.0065}}, "undoped_carriers_of_each_sign_per_cm3": {"600 K": 400000000000000.0, "900 K": 3.9e+16}, "fermi_level_below_the_valence_band_top_eV": {"300 K": [-0.04, 0.04, 0.23, null], "600 K": [-0.13, 0.0, 0.22, null], "900 K": [-0.25, -0.06, 0.19, null]}, "conductivity_mass_in_electron_masses": {"300 K": [0.28, 0.29, 0.35, null], "600 K": [0.3, 0.31, 0.36, null], "900 K": [0.33, 0.34, 0.39, null]}, "seebeck_mass_in_electron_masses": {"300 K": [0.3, 0.3, 0.32, null], "600 K": [0.31, 0.31, 0.32, null], "900 K": [0.31, 0.31, 0.32, null]}, "highest_power_factor_over_relaxation_time_1e10_W_per_m_K2_s": {"300 K": 2.5, "600 K": 6.5, "900 K": 11}, "doping_at_that_power_factor_per_cm3": {"300 K": 1e+19, "600 K": 4e+19, "900 K": 6e+19}, "seebeck_coefficient_at_that_power_factor_microvolt_per_K": {"300 K": 136, "600 K": 140, "900 K": 151}, "gap_of_these_bands_eV": 1.16}, "ground_state": {"method": "r²SCAN+rVV10", "program": "dft", "energy_above_hull_meV_per_atom": 73, "magnetic_order": "none"}, "notes_on_the_results": {"notes": ["The bands are r²SCAN's, corrected by a fit to HSE06's own levels at 38 k-points. Near the edges the fit misses a point that is left out of it by about 5 meV, on average.", "The bands have a gap of 1.16 eV, against a gap of 0.91 eV in r²SCAN with spin–orbit coupling.", "The sums count the calculated bands' states within 1.2 eV of the band edges, with BoltzTraP2's limit on the Fermi function's argument (fd._FD_XMAX) set to 60. For the second set, our script finds the mean squared velocity at each energy in bins of 0.005 meV, on up to eight randomly shifted k-meshes.", "BoltzTraP2 interpolated the bands from 174 k-points that symmetry leaves distinct, and misses further points near the edges by about 2 meV. The crystal's lattice planes lie up to 15.2 Å apart, so each k-point near a band edge was put on a line of 12 across the zone, at right angles to those planes. As a check, the sums were repeated with lines of half as many, and with a Fourier series that is smoother from one line to the next, each time with other random shifts. That changes the given tables of Seebeck coefficients and conductivities by 1% or less, with a coefficient's size taken as at least 86 μV/K and at most 500.", "The undoped values hang on the gap, and the coefficient above all on the assumption that electrons and holes have the same relaxation time. At 600 and 900 K they hold only for a perfect crystal, since a real one's defects can outnumber so few carriers. At 300 K so few carriers cross the gap that they aren't given.", "A null Seebeck coefficient at one doping is where the Fermi level would lie over 0.5 eV beyond the gap, which wasn't calculated.", "The remaining notes are on the crystal's structure and ground state.", "At its size, the gap in r²SCAN+rVV10 is typically 20 to 40% too narrow, by our tests, and can be under half the real one."]}, "run_times": {"this_property": ["r²SCAN single point, 2 runs (8 atoms): 9 s (72 k-points) and 14 s (243 k-points) on 4 vCPUs (AMD EPYC).", "r²SCAN single point with band energies, 2 runs (8 atoms, 128 k-points): 14 s (bands at 27 k-points) and 20 s (bands at 79 k-points) on 4 vCPUs (AMD EPYC).", "r²SCAN+SOC single point with band energies, 4 runs (8 atoms, 98 k-points): from 9 s (bands at 18 k-points) to 16 s (bands at 24 k-points) on 16 vCPUs, summing to 52 s.", "r²SCAN+SOC single point with band energies (8 atoms, 98 k-points, bands at 8 k-points): 31 s on 4 vCPUs (Intel Xeon).", "Gaussian-process model of a hybrid's correction to the bands, 3 runs: 1 to 2 s each on 4 vCPUs (AMD EPYC), summing to 5 s.", "HSE06+SOC single point with band energies, 2 runs (8 atoms, 32 k-points, light settings): 5.2 min (bands at 12 k-points) and 5.6 min (bands at 18 k-points) on 16 vCPUs (Intel Xeon).", "r²SCAN+SOC single point with band energies (8 atoms, 98 k-points, bands at 106 k-points): 51 s on 16 vCPUs (Intel Xeon).", "BoltzTraP2, band interpolation and Boltzmann transport, 3 runs (8 atoms, 12 bands): from 16 s (174 irreducible k-points) to 20 s (120 irreducible k-points) on 4 vCPUs (Intel Xeon), summing to 53 s.", "Together these used 3.5 vCPU-hours."]}}